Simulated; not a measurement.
{"formula": "TaIrCuAl", "space_group": "F-43m", "property": "spin–orbit splittings at the band edges", "method": {"name": "r²SCAN with spin–orbit coupling", "program": "dft", "known_error": "In our tests on 11 semiconductors with no atom heavier than tellurium, r²SCAN's split-off energies were typically 5% under the measured ones (in Carrier and Wei, arXiv:cond-mat/0403409), while its gaps are usually too narrow, and its spin splittings have had only one test against measurement (Sakano et al., arXiv:1205.3005)."}, "notes": ["The bands, and so the gap, were made self-consistent with spin–orbit coupling, with no atom moved.", "Coordinates of k are in the reciprocal axes of the conventional cell.", "The remaining notes are on the crystal's structure and ground state.", "In an intermetallic compound, boride, carbide or silicide of a transition metal, the gap in r²SCAN can be too wide as well as too narrow."], "caution": "Some of these results are doubtful; see the notes after them.", "structure": {"cell": {"a": 6.153}, "sites": [["Ta", "4a", 0, 0, 0], ["Ir", "4c", 0.25, 0.25, 0.25], ["Cu", "4d", 0.75, 0.75, 0.75], ["Al", "4b", 0.5, 0.5, 0.5]], "relaxed_in": "r²SCAN", "starting_structure": "a calculated one from the Open Quantum Materials Database"}, "values": {"r²SCAN_gap_without_the_coupling_eV": 0.3, "r²SCAN_gap_with_the_coupling_eV": 0.29, "valence_top_at": "near k = (0.47, 0.47, 0.47)", "conduction_bottom_at": "X", "valence_spin_splitting_meV": 22, "valence_spin_splitting_coefficient_α_eV_Å": 0.22, "conduction_spin_splitting_meV": 0, "conduction_spin_splitting_coefficient_α_eV_Å": 0.17}, "ground_state": {"method": "r²SCAN", "program": "dft", "energy_above_hull_meV_per_atom": 45, "magnetic_order": "none"}, "notes_on_the_results": {"notes": ["r²SCAN's gap with the coupling, 0.29 eV, is well under HSE06's with spin–orbit coupling, 0.73, which can make the spin splittings many times too large.", "Without the coupling, neither edge is a threefold level that lies clear of the other bands, so no split-off energy is given.", "Spins at the valence edge: the band's two branches lie 22 meV apart. The edge lies 0.049 Å⁻¹ from L, where time reversal makes them meet, and 3.6 meV higher than the band there. Near L they part by 2αk, with a linear coefficient α of 0.22 eV Å along [1 1 1] and next to nothing across it. The two branches carry next to no spin.", "Spins at the conduction edge: the band's two branches lie within 1 meV of each other. Near X they part by 2αk, with a linear coefficient α of 0.17 eV Å across [1 0 0] and next to nothing along it. The spins turn the opposite way to k as k goes round the point, in Dresselhaus's pattern. Their component along any one axis makes up at most 50% of their squared length, with each direction of k weighted by its splitting squared. The points that are equivalent to it, or nearly, have other axes, and over them all the share is 33%. Rashba's pattern makes up 0% of the spins' squared length, with the same weights."]}, "run_times": {"this_property": ["r²SCAN+SOC single point with band energies (4 atoms, 6×6×6 k-mesh, with a search for the band edges over many further k-points): 12 s on 4 vCPUs (AMD EPYC)."]}}